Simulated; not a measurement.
{"formula": "BaMgPdZn2", "space_group": "Imm2", "property": "electric field gradients and quadrupole couplings", "method": {"name": "r²SCAN", "program": "our DFT code", "known_error": "In our tests on 74 crystals, 83 quadrupole couplings of various elements lay typically 10% from the measured ones, and within 25% four times in five, though small ones can be far off."}, "notes": ["The gradients are for atoms at rest. Vzz is the tensor's principal value of largest size. A coupling is the size of eQVzz/h, for the isotope's tabulated quadrupole moment Q (Stone, IAEA, INDC(NDS)-0833, 2021). A site's number counts its element's sites in the structure's order.", "The gradient at Pd is what is left of large parts that cancel. In our repeats of gradients over 0.3 × 10²¹ V/m² that passed our other checks, our DFT code's and VASP's sizes differed by over a quarter at 3 of 36 sites of Pd and 12 of 55 of Pt."], "caution": "Some of these results are doubtful; see the notes after them.", "values": {"sites": {"Ba": {"Vzz_1e21_V_per_m2": 2.99, "asymmetry": 0.49, "isotope": "137Ba", "quadrupole_coupling_size_MHz": 17.1, "highest_NQR_line_MHz": 8.87}, "Mg": {"Vzz_1e21_V_per_m2": 0.47, "asymmetry": 0.97, "isotope": "25Mg", "quadrupole_coupling_size_MHz": 2.25, "highest_NQR_line_MHz": 0.598}, "Pd": {"Vzz_1e21_V_per_m2": -6.93, "asymmetry": 0.82, "isotope": "105Pd", "quadrupole_coupling_size_MHz": 111, "highest_NQR_line_MHz": 30.1}, "Zn1": {"Vzz_1e21_V_per_m2": -3.87, "asymmetry": 0.05, "Vzz_axis": "along c (towards a neighbouring Pd)", "isotope": "67Zn", "quadrupole_coupling_size_MHz": 11.4, "highest_NQR_line_MHz": 3.42}, "Zn2": {"Vzz_1e21_V_per_m2": -1.64, "asymmetry": 0.59, "Vzz_axis": "along b", "isotope": "67Zn", "quadrupole_coupling_size_MHz": 4.83, "highest_NQR_line_MHz": 1.37}}}, "structure": {"cell": {"a": 4.348, "b": 4.415, "c": 11.852}, "sites": [["Ba", "2a", 0, 0, 0], ["Mg", "2b", 0, 0.5, 0.2427], ["Pd", "2a", 0, 0, 0.6111], ["Zn", "2a", 0, 0, 0.3839], ["Zn", "2b", 0, 0.5, 0.7431]], "relaxed_in": "r²SCAN", "starting_structure": "a calculated one from the Alexandria database"}, "ground_state": {"method": "r²SCAN", "program": "our DFT code", "energy_above_hull_meV_per_atom": 73, "magnetic_order": "none"}, "notes_on_the_results": {"notes": ["At Ba, Mg and Pd, a coarser mesh of k-points may change the gradient by up to a quarter, or by 0.04 × 10²¹ V/m² where it is small.", "Where the asymmetry is near 1, Vzz's sign and axis say little."]}, "run_times": {"this_property": ["Our DFT code, r²SCAN single point with electric field gradients (5 atoms, 3,840 k-points): 26 s on 16 vCPUs (AMD EPYC).", "Our DFT code, r²SCAN single point with electric field gradients (5 atoms, 1,728 k-points): 49 s on 4 vCPUs (AMD EPYC).", "Together these used 10 vCPU-minutes."]}}